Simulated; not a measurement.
{"formula": "CrMn3Pt12", "space_group": "P4/mmm", "property": "plasma frequency and Fermi velocity", "method": {"name": "r²SCAN", "program": "The DFT code and BoltzTraP2 26.3.1", "known_error": "In our tests on 28 metals, its plasma frequencies missed the measured ones by 13% in the median and were mostly too high, most of all in the magnets Fe and FeSn, at 1.7 and 2.6 times the measured."}, "notes": ["BoltzTraP2 interpolated the bands from 10584 irreducible k-points. The sums over the Fermi surface are at 300 K, without spin–orbit coupling. The plasma frequency is Drude's, unscreened. All electrons are taken to have one mean free path λ, which isn't calculated. Correlations that make electrons heavier are left out.", "These are the figures of the magnetic order that is given, and can change much with that order.", "The remaining notes are on the crystal's structure and ground state.", "r²SCAN puts the magnetic metals Cr, Fe and Co too low in energy beside many of their compounds, so one that has been made can seem unstable, most of all where that element is among its competing phases.", "r²SCAN can give a metal moments that are too large, or that the real one lacks, and can choose the wrong order."], "structure": {"cell": {"a": 3.907, "c": 15.606}, "sites": [["Cr", "1a", 0, 0, 0], ["Mn", "1b", 0, 0, 0.5], ["Mn", "2g", 0, 0, 0.2498], ["Pt", "1c", 0.5, 0.5, 0], ["Pt", "1d", 0.5, 0.5, 0.5], ["Pt", "2h", 0.5, 0.5, 0.2493], ["Pt", "4i", 0, 0.5, 0.1234], ["Pt", "4i", 0, 0.5, 0.3747]], "relaxed_in": "r²SCAN", "starting_structure": "a calculated one from the Alexandria database"}, "values": {"plasma_frequency_eV": 5.06, "rms_fermi_velocity_1e5_m_per_s": 4.09, "resistivity_times_mean_free_path_1e-16_ohm_m2": 8.92, "lowest_plasma_frequency_eV": 4.92, "highest_plasma_frequency_eV": 5.14, "resistivity_times_mean_free_path_along_best_axis_1e-16_ohm_m2": 8.56, "resistivity_times_mean_free_path_along_worst_axis_1e-16_ohm_m2": 9.74, "spin_polarisation_of_current_percent": 10}, "ground_state": {"method": "r²SCAN", "program": "dft", "energy_above_hull_meV_per_atom": 2, "magnetic_order": "ferromagnetic"}, "notes_on_the_results": {"notes": ["The plasma frequency is 5.14 eV in the ab plane and 4.92 along c, with a root mean square of 5.06.", "The resistivity times λ is 8.56 × 10⁻¹⁶ Ω m² in the ab plane and 9.74 along c, with a harmonic mean of 8.92.", "The mean plasma frequency is 3.75 eV for the majority spin and 3.41 eV for the minority spin, which add in squares. In these sums the two spins have 0.57 and 0.31 states per eV and atom, with root-mean-square velocities of 3.76 and 4.64 × 10⁵ m/s. With one relaxation time, the current's spin polarisation is 10%, in favour of the majority spin."]}, "run_times": {"this_property": ["r²SCAN single point with band energies, 82 runs (16 atoms, 864 k-points, spin-polarised): from 50 s (bands at 243 k-points) to 3.4 min (bands at 252 k-points) on 16 vCPUs, summing to 1.8 h.", "BoltzTraP2, band interpolation and Boltzmann transport, 5 runs (16 atoms, 30 bands): from 8 s (44 irreducible k-points) to 28 s (1,467 irreducible k-points) on 4 vCPUs (Intel Xeon), summing to 73 s.", "BoltzTraP2, band interpolation and Boltzmann transport, 2 runs (16 atoms, 30 bands): 1.8 min (3,900 irreducible k-points) and 11 min (10,584 irreducible k-points) on 32 vCPUs (AMD EPYC).", "Together these used 35 vCPU-hours."]}}